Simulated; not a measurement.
{"formula": "PuMg3Rh4", "space_group": "P4/mmm", "property": "vacancy", "of": {"defect": "Mg vacancy", "charge": 0}, "method": {"name": "r²SCAN supercell, relaxed in a fixed cell", "program": "dft", "known_error": "In 25 pure metals the vacancy's energy was 0.3 eV from the measured one on average and up to 1.1 eV off; no alloy or metallic compound was checked, and of magnetic compounds only two oxides, whose O vacancies were 0.3 and 0.9 eV too high."}, "notes": ["An element's sites are numbered in the order in which the structure lists them.", "The values leave out spin–orbit coupling.", "The remaining notes are on the crystal's structure and ground state.", "A partly filled 5f shell has several states in r²SCAN, and a calculation can end in one that is up to 0.1 eV per atom above the lowest, with another gap and another ranking of the magnetic orders. In our tests, r²SCAN's volumes for metals with moments on plutonium ran from 6% too small to 10% too large.", "The ground state's moments on plutonium are the spins alone, without the orbital moments that spin–orbit coupling brings. The real moments on plutonium, and their order, may be quite different, and in many such metals they vanish.", "DFT can miss strong correlation in the 5f bands of plutonium, so the real states at the Fermi level may be quite different.", "r²SCAN can give a metal moments that are too large, or that the real one lacks, and can choose the wrong order."], "caution": "The crystal's structure or ground state is in some doubt; see the notes after the results.", "values": {"formation_energy_with_its_atom_put_in_its_element_eV": null, "element_as": null, "change_of_net_moment_muB": null}, "structure": {"cell": {"a": 4.487, "c": 6.386}, "sites": [["Pu", "1a", 0, 0, 0], ["Mg", "1b", 0, 0, 0.5], ["Mg", "1c", 0.5, 0.5, 0], ["Mg", "1d", 0.5, 0.5, 0.5], ["Rh", "4i", 0, 0.5, 0.255]], "relaxed_in": "r²SCAN", "starting_structure": "a calculated one from the Alexandria database"}, "ground_state": {"method": "r²SCAN", "program": "dft", "energy_above_hull_meV_per_atom": 11, "magnetic_order": "ferromagnetic", "kind_of_order_is_decided_in_this_method": false}, "notes_on_the_results": {"notes": ["Its energy isn't settled. The crystal itself has a lower form, into which the defect lets it relax. With the atom put back, the supercell of 64 atoms relaxes to 3 meV per atom under the crystal, or 0.21 eV in all. There Rh has moved furthest, by 0.00 Å, and to within 0.1 Å the space group is P4/mmm. In a metal, so small a gain may come from the sampling of k-points. In a supercell of 64 atoms that repeats every 11.0 Å, the calculation gave −0.10 eV for the vacancy on Mg2, against hcp Mg (space group P6_3/mmc). The cell's net moment changed by −0.40 μB. A lone vacancy's energy in this crystal may be very different, so nothing here counts as a value. A learned potential (PET-OMat) gave DFT its first guess.", "The remaining notes are on the crystal's structure and ground state.", "The crystal lies 11 meV per atom above another structure of this formula, one built by analogy with a form of Mg₃Rh₄Bi, in space group R-3m.", "The magnetic order is undecided, since the lowest states are too close to rank with confidence."]}, "run_times": {"this_property": ["The learned potential PET-OMat, relaxations of a supercell with a vacancy (63 atoms, 3 defect positions): 41 s on 16 vCPUs (AMD EPYC).", "r²SCAN relaxation in a fixed cell, 4 runs (3×3×3 k-mesh, spin-polarised): from 13 min (63 atoms, 4 steps) to 30 min (64 atoms, 4 steps) on 16 vCPUs, summing to 81 min.", "r²SCAN single point, 5 runs (spin-polarised): from 94 s (8 atoms, 1,536 k-points) to 61 min (63 atoms, 192 k-points) on 16 vCPUs (Intel Xeon), summing to 90 min.", "r²SCAN single point (8 atoms, 216 k-points, spin-polarised): 68 s on 4 vCPUs (Intel Xeon).", "Together these used 46 vCPU-hours.", "Its runs, timed or not, include those on the perfect crystal, but not any shared ones behind its element's energy."]}}